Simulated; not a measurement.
{"formula": "Fe4N", "space_group": "Pm-3m", "property": "phonon-limited electrical resistivity", "method": {"name": "An attempt at harmonic phonons and their coupling to each spin's electrons by linear response in PBEsol, without spin–orbit coupling", "program": "dft", "known_error": "It leaves out magnons and disorder of the spins, and in our tests it gave 0.24 to 0.79 times the measured resistivities of seven magnets that are ordered at 300 K, and Fe's current a polarisation of 21%, against 77% measured in a film (arXiv:2412.20531)."}, "notes": ["It's in PBEsol since we don't run r²SCAN's linear response on magnets.", "The remaining notes are on the crystal's structure and ground state.", "r²SCAN can give a metal moments that are too large, or that the real one lacks, and can choose the wrong order."], "structure": {"cell": {"a": 3.791}, "sites": [["Fe", "1a", 0, 0, 0], ["Fe", "3c", 0, 0.5, 0.5], ["N", "1b", 0.5, 0.5, 0.5]], "relaxed_in": "r²SCAN", "starting_structure": "a calculated one from the Materials Project"}, "values": {"resistivity_300K_microohm_cm": null}, "measured": ["The measured Curie temperature is 767 K (quoted by Meinert, arXiv:1601.01522, 2016)."], "ground_state": {"method": "r²SCAN", "program": "dft", "energy_above_hull_meV_per_atom": 21, "magnetic_order": "ferromagnetic"}, "notes_on_the_results": {"notes": ["No value is given. In PBEsol it has an imaginary harmonic phonon, of 8.0i meV at q = (0.5, 0.5, 0) in the reciprocal axes of the cell that is given. In this magnetic order the crystal may distort, or be held by its atoms' own motion, or the functional may be wrong. Over the two modes of that frequency, Fe has 100% of the atoms' mean square displacement. Of the mean square motion between Fe and its nearest neighbours (Fe and N), 10% is along the bonds and the rest across them. The run stops at the first phonon past about 2.5i meV, so any that it hadn't reached may be more strongly imaginary. For the linear response, the crystal was first relaxed again in PBEsol, where its volume is 8.1% smaller. The moments within its atoms' spheres are 32% below the ground state's, and its net moment is 7.55 μB per formula unit, against the ground state's 10.90."]}, "run_times": {"this_property": ["PBEsol single point, 2 runs (5 atoms, spin-polarised): 5 s (256 k-points) and 12 s (2,048 k-points) on 4 vCPUs (Intel Xeon).", "PBEsol relaxation (5 atoms, 686 k-points, spin-polarised, 10 steps): 14 s on 4 vCPUs (Intel Xeon).", "PBEsol DFPT electron–phonon coupling with its ground state and Boltzmann resistivity, stopped early after an imaginary phonon (5 atoms, 864 k-points, 32-point q-mesh, spin-polarised): 4.6 min on 60 vCPUs (Intel Xeon).", "Together these used 4.6 vCPU-hours."]}}